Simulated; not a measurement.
{"material": "amorphous SiO₂/largely crystalline HfO₂ with an oxide layer of 50% Ra and 50% Zr", "family": "dipole layers between amorphous silica and largely crystalline hafnia", "design": {"dopant": "Zr", "codopant": "Ra", "share": 50}, "added_cations_1e14_per_cm2": {"Ra": 3.63, "Zr": 3.63}, "method": "Learned potentials made this structure. NEP89 quenched the two films, and PET-MAD relaxed them, and then, with every mass set to 25 u, melted the middle of the stack at 5000 K, held it at 3200 K for 4.5 ps, cooled it to 1400 K in 9 ps and then to 100 K, and relaxed it. r²SCAN at 500 eV (PAW, Γ point, dipole correction) then relaxed it for up to 12 steps, towards 0.12 eV/Å. Atoms tagged 0 stayed where the potentials put them, and those tagged 2 moved as one body. The undoped stacks' and crystalline oxides' values were calculated beforehand in the DFT code, with the same PAW files. A threshold shift is the vacuum step of a blank, which is the same stack with a layer of HfO₂, less this stack's.", "check_against_measurements": "This method missed its check: for six elements, differences between mean shifts were 0.32 V off, where 0.25 was allowed and predicting no change gives 0.44. That supports a large change's direction, and not its size. The other quantities are unchecked. No measured shift was compared for Ra. No measured shift was compared for Zr.", "limits": "There is no silicon channel, gate metal or fixed charge, and the layer was put at the interface by hand. The potentials have no explicit long-range electrostatics. PET-MAD's energies favour large dipoles more than r²SCAN's do, so it probably exaggerates differences between layers. The slab's free faces can set its gap. The melt's height is fixed by an assumed volume for each oxide, which the added thickness mostly repeats.", "note": "This is one small glass. Its step scatters from glass to glass by 0.6 to 1.2 V, depending on the layer, so only the mean of many is a prediction. A state's shares are as the DFT code divides it among the atoms, and another division would give other shares.", "zero_of_the_shifts": "The blank only adds HfO₂ to HfO₂, which should shift nothing, yet its vacuum step lies 0.26 ± 0.05 V from that of the stack with no layer, for an unknown cause. So the zero of these shifts is unsure by about that much, and those from the blank were mostly more negative than the measured ones.", "threshold_shift_of_all_cells_V": {"mean": -0.737, "standard_error": 0.071, "cells": 128, "mean_from_the_stack_with_no_layer": -0.472}, "r2SCAN": {"vacuum_step_hafnia_less_silica_eV": -1.331, "slab_gap_eV": 3.839, "highest_filled_state_shares": {"O": 0.94, "Si": 0.0, "Hf": 0.05, "Zr": 0.0, "Ra": 0.01}, "lowest_empty_state_shares": {"O": 0.37, "Si": 0.0, "Hf": 0.56, "Zr": 0.01, "Ra": 0.06}, "threshold_shift_V": -0.02, "largest_force_left_eV_per_angstrom": 0.097, "dopants": {"Ra": {"effective_coordination_number": 6.56, "oxygen_bond_angstrom": 2.802, "share_of_its_oxygens_on_Si": 0.08, "share_of_its_oxygens_on_Hf": 0.92}, "Zr": {"effective_coordination_number": 4.35, "oxygen_bond_angstrom": 2.034, "share_of_its_oxygens_on_Si": 0.5, "share_of_its_oxygens_on_Hf": 0.44}}, "Si_O_Si_bridges": 43, "oxygens_on_one_Si": 10, "O_O_bonds": 0}, "structure_from_the_learned_potentials": {"cell_angstrom": [10.5, 10.5, 30.0], "elements": "O O O O Si O O Si O Si O Si O O O O O Si Si O O Si Si Si O Si O O O Si O O O Si Si O O O Si O Si O O Si O Si O O Si O O O O O Si O O O O O O Si O Si Si O O O Si O O Si O O Hf O O O O O Hf O Hf Hf O O O Hf Hf O Hf Hf O O Hf Hf O O O O O O O O O Hf O O Hf Hf O O O O O O O Hf O O O Hf Hf Hf O Hf Hf O O O Hf O O O Hf O O O Hf O Hf O Hf O Zr O O O O O O Zr Ra O O Zr Ra Ra O O Ra Zr O O", "tags": "11101010110011101010101001111111010100000111000000000001100111001111000111221212221211212222211111112212122121221211212111211122221221122111212211111111111111111111", "positions_angstrom": [[1.686, 4.236, 11.131], [7.866, 8.393, 9.879], [9.879, 2.889, 12.065], [5.884, 2.443, 5.768], [0.456, 1.756, 11.666], [0.564, 1.267, 5.682], [4.847, 1.14, 12.803], [8.22, 1.629, 8.568], [8.75, 5.994, 9.6], [1.108, 5.737, 11.365], [4.979, 0.571, 7.533], [3.121, 4.092, 7.95], [6.929, 9.539, 12.059], [0.537, 9.187, 9.998], [1.878, 6.264, 12.671], [8.508, 2.124, 5.528], [9.483, 8.528, 12.038], [9.2, 8.319, 6.145], [1.562, 8.133, 9.292], [8.0, 7.351, 5.539], [5.55, 0.528, 10.33], [5.835, 0.018, 8.786], [7.989, 8.47, 11.468], [1.862, 1.843, 9.045], [3.276, 1.653, 5.899], [4.474, 7.838, 9.324], [8.346, 2.014, 10.111], [3.426, 4.786, 9.388], [10.04, 5.657, 11.805], [2.404, 6.375, 14.198], [7.773, 4.29, 11.361], [1.239, 6.686, 10.042], [7.012, 6.582, 7.816], [8.585, 5.66, 11.152], [3.934, 6.487, 6.437], [3.061, 8.538, 9.74], [9.583, 1.3, 7.764], [5.411, 6.386, 5.743], [4.66, 1.943, 6.717], [0.157, 7.94, 5.496], [6.974, 6.236, 6.214], [10.096, 0.394, 11.887], [3.105, 2.222, 10.062], [8.36, 2.753, 11.538], [1.915, 0.639, 7.953], [9.534, 1.0, 6.161], [1.792, 3.168, 8.082], [2.84, 7.321, 5.578], [8.152, 7.243, 8.776], [7.395, 0.229, 8.38], [2.162, 9.77, 5.692], [4.149, 7.168, 7.879], [7.429, 4.682, 5.896], [3.195, 5.057, 6.662], [1.643, 8.293, 6.075], [5.385, 3.209, 14.899], [5.047, 7.079, 10.657], [9.048, 9.944, 5.894], [7.467, 2.858, 7.81], [7.688, 6.864, 11.936], [4.286, 3.906, 11.784], [5.502, 10.462, 11.867], [4.41, 3.12, 7.807], [1.981, 0.748, 6.308], [3.183, 3.764, 10.647], [0.636, 1.732, 10.053], [5.546, 8.951, 8.873], [1.818, 1.623, 12.52], [7.337, 3.072, 6.202], [9.196, 7.953, 7.748], [1.437, 8.235, 7.672], [0.232, 9.455, 11.563], [9.003, 3.551, 18.564], [0.365, 8.55, 20.761], [2.154, 0.539, 24.076], [0.401, 6.938, 24.501], [2.599, 4.983, 15.062], [2.157, 9.786, 22.492], [8.309, 0.582, 19.196], [5.655, 9.793, 22.489], [9.153, 0.54, 24.074], [5.654, 7.266, 22.69], [9.271, 9.886, 20.533], [5.654, 0.543, 24.073], [0.305, 2.754, 15.918], [9.288, 10.235, 15.573], [5.654, 2.016, 22.683], [7.998, 6.187, 14.429], [7.405, 8.38, 22.972], [7.405, 4.497, 24.446], [5.654, 5.792, 24.077], [0.406, 3.125, 22.974], [3.905, 4.496, 24.449], [0.599, 8.974, 17.261], [1.707, 3.962, 16.503], [2.046, 9.797, 20.492], [5.608, 1.261, 18.329], [4.826, 6.283, 19.35], [2.271, 3.836, 18.534], [3.828, 3.562, 20.699], [0.404, 4.495, 24.446], [9.155, 7.261, 22.68], [0.439, 3.299, 20.855], [7.407, 6.94, 24.5], [7.72, 8.628, 20.796], [7.405, 3.13, 22.972], [2.154, 7.258, 22.686], [1.515, 7.34, 15.078], [3.903, 8.378, 22.976], [9.163, 4.526, 20.361], [7.404, 9.747, 24.447], [0.403, 9.745, 24.443], [7.473, 3.179, 20.778], [2.154, 2.008, 22.685], [7.724, 5.564, 16.314], [3.584, 8.588, 20.846], [3.902, 6.938, 24.504], [5.782, 4.973, 20.331], [9.155, 2.011, 22.685], [6.607, 7.834, 14.231], [7.487, 2.504, 16.763], [1.837, 4.551, 20.388], [3.904, 3.129, 22.974], [5.602, 1.802, 16.263], [0.295, 5.71, 19.979], [3.925, 2.407, 18.896], [2.154, 5.789, 24.078], [5.654, 4.544, 22.491], [3.904, 1.688, 24.5], [3.906, 9.747, 24.45], [9.066, 3.891, 16.226], [7.403, 1.69, 24.498], [9.152, 9.789, 22.489], [0.416, 0.533, 20.307], [7.372, 2.317, 18.878], [9.155, 4.538, 22.488], [0.404, 1.686, 24.504], [3.649, 2.504, 16.878], [0.443, 9.006, 15.353], [7.154, 8.407, 17.168], [9.154, 5.791, 24.072], [0.136, 5.095, 16.853], [0.405, 8.375, 22.972], [2.156, 4.537, 22.493], [2.86, 0.068, 13.228], [6.189, 5.387, 13.44], [4.447, 9.275, 12.351], [2.026, 10.297, 14.949], [3.92, 6.948, 14.036], [6.0, 0.107, 15.471], [5.702, 3.71, 18.757], [7.529, 9.262, 15.498], [5.152, 5.774, 16.694], [1.531, 9.241, 12.477], [7.288, 2.14, 12.547], [5.33, 7.218, 12.707], [5.664, 9.056, 19.386], [0.296, 0.959, 17.75], [9.191, 7.689, 15.018], [7.622, 5.742, 20.038], [9.421, 7.155, 18.051], [5.754, 3.38, 13.01], [8.916, 4.436, 14.352], [3.035, 0.698, 19.391]]}, "structure_after_r2SCAN": {"cell_angstrom": [10.5, 10.5, 30.0], "elements": "O O O O Si O O Si O Si O Si O O O O O Si Si O O Si Si Si O Si O O O Si O O O Si Si O O O Si O Si O O Si O Si O O Si O O O O O Si O O O O O O Si O Si Si O O O Si O O Si O O Hf O O O O O Hf O Hf Hf O O O Hf Hf O Hf Hf O O Hf Hf O O O O O O O O O Hf O O Hf Hf O O O O O O O Hf O O O Hf Hf Hf O Hf Hf O O O Hf O O O Hf O O O Hf O Hf O Hf O Zr O O O O O O Zr Ra O O Zr Ra Ra O O Ra Zr O O", "tags": "11101010110011101010101001111111010100000111000000000001100111001111000111221212221211212222211111112212122121221211212111211122221221122111212211111111111111111111", "positions_angstrom": [[1.628, 4.195, 11.048], [7.807, 8.358, 9.898], [9.855, 2.871, 12.078], [5.884, 2.443, 5.768], [0.43, 1.738, 11.67], [0.564, 1.267, 5.682], [4.792, 1.186, 12.729], [8.22, 1.629, 8.568], [8.758, 6.001, 9.604], [1.097, 5.716, 11.257], [4.979, 0.571, 7.533], [3.121, 4.092, 7.95], [6.915, 9.595, 12.046], [0.432, 9.144, 9.936], [2.012, 6.286, 12.459], [8.508, 2.124, 5.528], [9.437, 8.527, 12.032], [9.2, 8.319, 6.145], [1.518, 8.131, 9.276], [8.0, 7.351, 5.539], [5.535, 0.544, 10.309], [5.835, 0.018, 8.786], [7.921, 8.446, 11.496], [1.862, 1.843, 9.045], [3.276, 1.653, 5.899], [4.425, 7.855, 9.323], [8.357, 2.027, 10.102], [3.42, 4.788, 9.378], [10.064, 5.649, 11.786], [2.095, 6.442, 14.089], [7.764, 4.293, 11.338], [1.205, 6.646, 9.927], [7.012, 6.582, 7.816], [8.588, 5.662, 11.161], [3.934, 6.487, 6.437], [3.008, 8.559, 9.724], [9.583, 1.3, 7.764], [5.411, 6.386, 5.743], [4.66, 1.943, 6.717], [0.157, 7.94, 5.496], [6.974, 6.236, 6.214], [10.065, 0.379, 11.861], [3.113, 2.208, 10.043], [8.336, 2.754, 11.542], [1.915, 0.639, 7.953], [9.534, 1.0, 6.161], [1.792, 3.168, 8.082], [2.84, 7.321, 5.578], [8.152, 7.243, 8.776], [7.395, 0.229, 8.38], [2.162, 9.77, 5.692], [4.149, 7.168, 7.879], [7.429, 4.682, 5.896], [3.195, 5.057, 6.662], [1.643, 8.293, 6.075], [5.056, 3.222, 14.768], [4.949, 7.075, 10.651], [9.048, 9.944, 5.894], [7.467, 2.858, 7.81], [7.684, 6.83, 11.965], [4.224, 3.927, 11.757], [5.467, 10.482, 11.85], [4.41, 3.12, 7.807], [1.981, 0.748, 6.308], [3.145, 3.75, 10.616], [0.643, 1.715, 10.058], [5.51, 8.958, 8.875], [1.782, 1.611, 12.537], [7.337, 3.072, 6.202], [9.196, 7.953, 7.748], [1.437, 8.235, 7.672], [0.176, 9.438, 11.507], [8.428, 3.43, 18.318], [-0.294, 8.371, 20.455], [1.501, 0.415, 23.801], [-0.252, 6.814, 24.225], [2.176, 5.033, 14.93], [1.504, 9.662, 22.217], [7.723, 0.486, 18.977], [5.002, 9.669, 22.213], [8.5, 0.416, 23.799], [5.001, 7.142, 22.414], [8.627, 9.714, 20.265], [5.001, 0.419, 23.798], [-0.193, 2.674, 15.647], [8.967, 10.282, 15.445], [5.001, 1.892, 22.408], [7.644, 6.213, 14.35], [6.752, 8.256, 22.697], [6.752, 4.373, 24.17], [5.001, 5.668, 23.802], [-0.247, 3.001, 22.699], [3.252, 4.373, 24.174], [0.28, 8.962, 17.247], [1.21, 3.858, 16.229], [1.388, 9.616, 20.171], [5.016, 1.126, 18.064], [4.128, 6.1, 19.113], [1.601, 3.585, 18.278], [3.206, 3.392, 20.428], [-0.249, 4.371, 24.17], [8.502, 7.137, 22.404], [-0.205, 3.165, 20.593], [6.754, 6.816, 24.224], [7.064, 8.499, 20.563], [6.752, 3.006, 22.696], [1.501, 7.134, 22.411], [0.95, 7.34, 14.691], [3.25, 8.254, 22.701], [8.536, 4.418, 20.104], [6.752, 9.624, 24.172], [-0.25, 9.621, 24.168], [6.855, 3.048, 20.519], [1.501, 1.884, 22.41], [7.326, 5.498, 16.185], [2.934, 8.468, 20.596], [3.249, 6.814, 24.229], [5.142, 4.83, 20.059], [8.502, 1.887, 22.41], [6.296, 7.849, 14.07], [6.974, 2.356, 16.533], [1.213, 4.385, 20.115], [3.251, 3.005, 22.699], [5.084, 1.697, 16.04], [-0.308, 5.564, 19.744], [3.313, 2.262, 18.614], [1.501, 5.665, 23.803], [5.001, 4.42, 22.215], [3.251, 1.564, 24.225], [3.253, 9.623, 24.174], [8.574, 3.79, 16.029], [6.75, 1.566, 24.223], [8.499, 9.665, 22.214], [-0.216, 0.38, 20.241], [6.784, 2.189, 18.63], [8.502, 4.414, 22.213], [-0.249, 1.563, 24.228], [3.122, 2.457, 16.582], [0.088, 9.03, 15.34], [6.797, 8.538, 17.019], [8.501, 5.667, 23.796], [-0.347, 4.989, 16.633], [-0.248, 8.251, 22.696], [1.504, 4.413, 22.218], [2.764, 0.011, 13.244], [5.865, 5.433, 13.386], [4.395, 9.3, 12.31], [1.757, 10.196, 14.867], [3.59, 7.101, 14.214], [5.498, 0.032, 15.205], [5.106, 3.57, 18.486], [7.192, 9.311, 15.35], [4.674, 5.582, 16.428], [1.555, 9.242, 12.296], [7.237, 2.122, 12.507], [4.936, 7.181, 12.723], [5.012, 8.924, 19.092], [-0.263, 1.043, 17.71], [8.788, 7.73, 15.011], [6.986, 5.603, 19.769], [8.917, 7.079, 17.876], [5.682, 3.358, 12.952], [8.414, 4.39, 14.153], [2.373, 0.579, 19.091]]}, "run_times": ["melt and quench of 2 cells with the learned potential PET-MAD, 64 runs (164 atoms): 1,951 to 5,797 s each on 4 vCPUs (AMD EPYC, Intel Xeon).", "r²SCAN relaxation, 128 runs (164 atoms): 260 to 1,866 s each on 16 vCPUs (AMD EPYC, Intel Xeon).", "HSE06 single point, 4 runs (164 atoms): 632 to 1,075 s each on 16 vCPUs (AMD EPYC, Intel Xeon)."]}